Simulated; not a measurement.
{"film": "MoSi2", "face": "tetragonal MoSi₂(110)", "precursor": "Mo(C6H6)2", "co_reactants": ["SiH3Cl"], "abbreviations": {"C6H6": "benzene, C6H6"}, "about": "A calculated cycle of thermal atomic layer deposition (ALD), in growth on one face of the film itself, so it says nothing of nucleation on another material. Its values are calculated, and use a measurement only where they say so. The precursor and the process may never have been tried, and volatility wasn't calculated. * marks an adsorbed species, (g) a gas and (s) a solid. Formulas show which atoms are joined, and no multiple bonds.", "caveat": "In rev-vdW-DF2's tests of this slab with Cl, CO and an adatom, a finer k-mesh than the energies' moved an energy of adsorption by up to 0.005 eV (0.2%), a wider cell (where the site was the same) by 0.007 eV (0.3%), and more held layers by 0.04 eV (2.1%), where the percentages are of those energies' mean size. The film is taken to be this form of the crystal, though it may grow in another, or be amorphous.", "series": ["Thermal ALD on tetragonal MoSi₂(110) with SiH3Cl, in which the metal's precursor changes", "Thermal ALD on tetragonal MoSi₂(110) from Mo(C6H6)2, in which the co-reactant changes", "Thermal ALD from Mo(C6H6)2 and SiH3Cl, in which the film or its face changes"], "conditions": "Mo(C6H6)2 at 10 Pa for 2 s, then SiH3Cl at 100 Pa for 10 s, each followed by 5 s in vacuum.", "method": {"slab": "The slab was cut from the crystal at rev-vdW-DF2's lattice (a = 3.215, c = 7.867 Å), and is 6.8 Å thick, with its lowest 50% of atoms held and Mo and Si outermost. In rev-vdW-DF2 its surface energy is 8% above that of the lowest face that was tried, (112), at chemical potentials midway between those of the film's equilibria with its two neighbouring solids.", "dft": "Plane-wave PAW DFT in our DFT code. Each adsorbed fragment and each step was calculated alone on a slab about 11 to 14 Å wide. Learned potentials proposed poses and paths, and rev-vdW-DF2 gave the structures and the adsorbates' harmonic vibrations. r²SCAN+rVV10, optB88-vdW and RPBE are single points on those. optB88-vdW is close kin to rev-vdW-DF2, so their agreement shows little. RPBE has no dispersion, and can leave a molecule unbound on those structures, which acts as a false barrier to its landing, so its kinetics means little for bulky precursors.", "network": "The steps were listed by rule: the loss of each ligand, the scissions of small fragments, chosen transfers of H and of ligands, and the ways to volatile products. A step outside that list may be faster. A metal complex or silane that any of our cycles doses is taken only in the pose in which it lands, even where a step makes it on the face. Some have a form that is lower by 0.2 to about 2 eV, so such a step can be far too slow. A larger ligand breaks down only by the one or two routes that a rough search with the learned potential PET-MAD found easiest, and takes H in one order. That choice matters: for one Ru precursor, adding other cycles' carbon fragments cut the growth 7 to 600 times, and the precursor's own deposition thousands of times.", "rates": "Harmonic transition-state theory, on the adsorbates' own modes less a saddle's lowest, with those under 50 cm⁻¹ raised to that, and ideal gases with their full entropy. There's no tunnelling, and equivalent paths count once. Diffusion and a molecule's landing in its adsorbed state are assumed to have no barrier. An atom joins or leaves a solid, with no barrier, as a bare adatom. On a flat face a lone one usually lies well above the solid, so the last ligand may leave more easily at a real step or island. A metal atom can also do so with one of the face's O, as at a kink, and in a further run with one halogen. Either can give etching, which may or may not be real. Where DFT's layers of a compound film's own elements, or of Al or Zn, gather into islands, atoms also pass straight between those and the solids, which can speed etching as well as growth, though a step's values are a lone adatom's. Other atoms first have to leave theirs.", "simulation": "Our own mean-field rate equations, with 15 sites a nm² and nothing fitted to measurements, ran from the clean face for up to 100 cycles. Residues can go on building up for thousands, so even a growth that isn't marked as still changing may later fall, or stop. By-products never return, one with a metal, Si or B but no C or H leaves no faster than its vapour pressure in that functional allows (where it isn't also a reactant, and the calculated solids and 100 Pa of O2 can make it up; RPBE's is often many powers of ten above the others', and can give false etching), and the face keeps its structure. In a cycle, residues stay on top and block the face, and a solid that their chemical potentials favour is only noted. The precursor was also run by itself, on the steps that all its cycles on this face share, and once more with its metal's carbides, nitrides, oxides and phosphides free to grow and one atomic layer of the film within reach. Any carbon of its own can also become graphite, with no barrier, in a third such run, and in no other. In those three its own O, and its N except on a nitride, are crowded as its other fragments are. No other solid has a surface of its own, so the model can miss the growth of an oxide that ends a real window. The cycles ended sooner only where they repeated exactly, or were very slow to integrate. Any others are marked as still changing if their deposit varied by over 5% plus 0.005 atoms a nm² in the last 30, unless they swing. A swing's mean can depend on the time steps. The metal and each calculated compound of the film's two elements can grow, with no barrier to nucleation or to mixing, though a bare metal atom reaches a compound only through its pure solid, and one atomic layer of the earlier film can react in each cycle, or in the whole of a reactant's run by itself. Many windows rest on that depth. Si or B that nothing takes up stays adsorbed, so its dose limits itself by assumption. Bare foreign adatoms that are under 1e-20 a site name no solid, unless the face also holds islands of them, or bare carbon chains.", "crowding": "A fragment's binding weakens as in DFT's layers of it, or of one with the same two or more atoms other than H, and steeply beyond the densest, which a small cell can make too sharp for a large ligand. Any other, and NH3, is raised by the layer's spreading pressure times its van der Waals footprint, and if it's volatile by at most its binding. Any attraction in DFT's layers is left out, unless single atoms gather into islands. A gas with a calculated vapour pressure counts as volatile above 1e-4 Pa, a sharp switch that can itself start or stop the growth. Only this cycle's own layers lend their curves, so another cycle on this face may crowd the same fragment differently. A molecule that may lie on top of the layer takes almost no room, so one that evaporates slowly can pile up past a layer. A metal complex's saddle is raised as its reactants are, and any other by the mean of its two sides. There are no hydrogen bonds between unlike species, so NH3 and H2O are hindered too much. In 5678 of our rev-vdW-DF2 calculations of a fragment or a saddle in a layer of another, made after this rule was chosen, the mean rise was 0.52 eV, and 0.80 eV by this rule, whose mean error was 0.50 eV (77% of the rises' mean size). 40% of those layers were of O, CO, Cl or F, and 75% on pure metals. A full layer can jam, since a step's products need their whole size in it, which can give a false lack of growth. Growth can be very sensitive to those sizes: making one residue 7% smaller cut one cycle's a hundredfold, and giving fragments that differ only in H their own sizes, in place of one, moved some onsets by over 200 K, in several functionals alike. The model also assumes that H crowds only H, that bare metal atoms crowd only each other, that a co-reactant's own O, N, halogen, Si, B, Al or Zn species crowd only each other (but for O beside a halide or oxide precursor), and that all the rest crowd each other. In DFT's layers those groups do crowd each other. The assumption stands in for a real layer's defects and for reactions on top of it, so the groups' amounts can add up to more than a real face holds. One further run has a single group. Where a layer was calculated in two cells, and its lone fragment binds more strongly in the wider one than in the narrower, that gain is left out, as is any smaller repulsion."}, "checks_against_measurements": ["This model missed our pass mark against published processes (70% of each outcome right, and temperatures within 50 K, better than guessing their median and 75% in order). So did an earlier version, whose cases guided its changes. It ran at its own doses, on flat faces, and is fitted to no case, but wasn't built blind to any. Growth counted, self-limited or not, at any temperature that the paper tried, unless one foreign solid stayed favoured. The figures are rev-vdW-DF2's. Its new cases are too few for a pass. Of 6 processes that grew the metal, it grew it in 3, but all of those are just old cases with one more dose. In 6 that grew an oxide or a nitride, it grew no metal, but nothing else either. For 7 precursors, its temperatures of decomposition were a mean 219 K from the published ones (42% of the absolute temperature; +162 K with its sign), or 120 K (23%; +40 K) if their carbon can become graphite, against 85 K for guessing their median. Many of the published ones are only upper bounds, and one is disputed. On the old cases, which are no test of the changes, it grew the metal in 19 of the 24 that did (RPBE in 4, and rev-vdW-DF2 in 2 if every adsorbate crowds every other), and wrongly in 3 of the 11 that didn't. It was off by 78 K (16%; +58 K) in 18 lowest reported temperatures of growth, against 47 K for guessing, and by 267 K (50%; +255 K) in 8 of decomposition, or 126 K (24%; +37 K) with graphite, against 86 K. Temperatures outside 50 to 650 °C count as those ends, and without graphite 9 of the 15 precursors didn't decompose below 650 °C. Most of the processes that grew the metal burn the ligands of Ru, Rh or Ir, and none confirms the model's growth from a chloride, or of a silicide or an aluminide.", "The model also missed our pass mark on published processes for Co, Cu, Ni, Pt, W and four nitrides, with no silicide or aluminide among them. They were listed beforehand, but the model was then changed after runs on closely related cycles, and a few weren't calculated. In rev-vdW-DF2 it grew the metal in 13 of 15 that did (7 if every adsorbate crowds every other, and 4 in RPBE), though two of those were only a Cu precursor's own decomposition. The count stayed at 13 until more of nitrogen's steps were added, which made it 14, but that came after these results had been seen, so the gain is no test. It grew the metal in just 2 of 12 more that had been set aside as poorer tests. It grew a conducting nitride in 2 of 10 that did, and only from 450 °C. Of 28 that gave an oxide, another nitride or nothing, it wrongly grew the conductor in 11 (4 with that crowding), and nothing in 14. With O₂ or O₃ as the only co-reactant, all 12 processes of Co, Cu, Ni and W really gave oxides, but it gave the metal in 7. It was off by a mean 122 K (23% of the absolute temperature; +89 K with its sign) in 11 lowest reported temperatures of growth, most of all on the nitrides, against 79 K for guessing their median. In 11 temperatures of decomposition, many only bounds and none on Cu or Ni, it was off by 264 K (51%; +264 K), or 135 K (26%; +84 K) with graphite, against 66 K. Those figures count as 650 °C the 2 that didn't grow below that, and the 7 that didn't decompose (1 with graphite).", "Against the tabulated enthalpies of 26 whole reactions of 12 precursors (halides, carbonyls and RuO₄), for each molecule of precursor, the mean absolute error was 1.57 eV (47% of the mean size) in rev-vdW-DF2, 1.59 (47%) in r²SCAN+rVV10, 1.94 (57%) in optB88-vdW and 1.76 (52%) in RPBE. Every one was too far uphill in every method, so the methods' spread doesn't show this error. VASP repeated three of them in all but RPBE, and was a further 0.05 to 0.36 eV uphill (2% to 13% of the error). In rev-vdW-DF2, 93 differences between them of over 0.3 eV (5.1 on average) were 15% off, and 95% had the right sign. So rev-vdW-DF2 missed our pass mark (0.5 eV and 15%). For 3 that burn two precursors' ligands, the mean absolute error was 5.53 eV (8.9% of the mean size) in rev-vdW-DF2, 4.46 (7.1%) in r²SCAN+rVV10, 5.67 (9.1%) in optB88-vdW and 4.88 (7.8%) in RPBE. So rev-vdW-DF2 missed our pass mark (the same).", "Against 15 barriers of small molecules on Ru, Rh, Ir and NiAl, derived from measurements (three are those of functionals that match molecular beams, one of them RPBE), the mean absolute error was 0.41 eV (46% of the mean size) in rev-vdW-DF2, 0.50 (55%) in r²SCAN+rVV10, 0.35 (39%) in optB88-vdW and 0.16 (18%) in RPBE. On average rev-vdW-DF2 put the 7 from the gas 0.56 eV (77%) too low, the 5 splittings on the surface 0.29 eV (31%) too low and the 3 recombinations 0.28 eV (22%) too high. In rev-vdW-DF2, 29 differences between them of over 0.2 eV (0.87 on average) were 58% off, and 86% had the right sign. So rev-vdW-DF2 missed our pass mark (0.2 eV and 25%, with differences under 50% off and 85% right in sign). RPBE met it. Trends between faces are barely tested. No measured case had a halogen, a precursor or a large ligand, or was on Mo or a silicide.", "Against 9 binding energies of H, O and small molecules on Ru, Rh and Ir, derived from measurements, the mean absolute error was 0.33 eV (29% of the mean size) in rev-vdW-DF2, 0.49 (43%) in r²SCAN+rVV10, 0.33 (29%) in optB88-vdW and 0.29 (25%) in RPBE. In rev-vdW-DF2, all of them were too strong. RPBE's error is mostly that of NH₃ and two alkanes, which it binds too weakly or not at all. In rev-vdW-DF2, 7 differences between them of over 0.2 eV (0.61 on average) were 25% off, and 100% had the right sign. So rev-vdW-DF2 missed our pass mark (0.2 eV and 25%, with differences under 50% off and 85% right in sign). Trends between faces are barely tested. No measured case had a halogen, a precursor or a large ligand, or was on Mo or a compound."], "this_network": {"fragments": 82, "steps": {"with a saddle": 95, "with no saddle on their lowest proposed path": 2, "with an estimated top": 2, "dropped, since a fragment of theirs falls apart by itself": 1}, "layers": 13}, "how_steps_are_given": "Each functional's list is the reaction energy and the barrier (electronic, in eV), and log10 of the rate constant per second at 200, 300 and 400 °C. All are for the bare face, and count from reactants that lie apart, so crowding changes them. A rate is the constant times each reactant's coverage, and a landing's is for one site at its dose's pressure. The bonds and the prefactor are rev-vdW-DF2's, and the prefactor goes with the electronic barrier at 300 °C. The lists of fastest steps rank only scissions, chosen transfers and desorption, and not additions or most other reverse steps, which may be faster.", "cycle": {"simulation": "rev-vdW-DF2's at 400 °C", "outcome": "no growth of MoSi2, with solid SiC favoured", "route": "A closed route for one unit of film, which doesn't run at any useful rate. It's pieced together from the commonest steps in any of that simulation's cycles, with a preference for taking up a co-reactant and for ordinary by-products.", "net": {"reaction": "Mo(C6H6)2(g) + 8/3 SiH3Cl(g) → MoSi2(s) + 2 C6H6(g) + 2/3 SiCl4(g) + 4 H2(g)", "electronic energy, and free energy at 200, 300 and 400 °C with each gas at 1 bar, in eV": {"rev-vdW-DF2": [-3.37, -4.98, -5.29, -5.6], "r²SCAN+rVV10": [-3.41, -5.01, -5.32, -5.63], "optB88-vdW": [-3.03, -4.63, -4.94, -5.25], "RPBE": [-3.24, -4.85, -5.16, -5.47]}, "agreement": "The functionals agree on the sign at 300 °C, where they differ by up to 0.38 eV, or 7% of its mean size.", "by_other_methods": {"about": "Enthalpy at 298 K, partly from measurement. The gases and the solid's free atoms are in each method, in Gaussians, with rev-vdW-DF2's vibrations. The atoms condense by their elements' measured enthalpies of sublimation (CRC Handbook, 2000), and a compound forms from its elements in rev-vdW-DF2. It has no spin–orbit coupling, whose lowering of a heavy atom would put deposition further downhill. No rate or simulation uses it. Against the tabulated enthalpies of 12 reductions of gaseous halides and oxides by H₂, the mean absolute error was 0.46 eV (20% of the mean size) in ωB97M-V, 0.55 (23%) in ωB97M(2) and 0.35 (15%) in CCSD(T). So ωB97M-V missed our pass mark (0.5 eV and 15%). On the 26 reactions by which the slabs' methods were checked, the mean absolute error was 0.72 eV (21% of the mean size) in ωB97M-V, 0.85 (25%) in ωB97M(2) and 0.32 (9.4%) in CCSD(T). On the 3 that burn ligands, the mean absolute error was 1.68 eV (2.7% of the mean size) in ωB97M-V, 1.68 (2.7%) in ωB97M(2) and 0.32 (2.1%) in CCSD(T) (on the 1 that gave a value). No scored case had Rh or Ir.", "enthalpy_at_25_°C_eV": {"CCSD(T)": -3.73, "ωB97M-V": -3.99, "ωB97M(2)": -3.18}}}, "doses": [{"dose": "Mo(C6H6)2", "sum": "Mo(C6H6)2(g) + 2 Si* → MoSi2(s) + 2 cyclo[CCCHCHCHCH]* + 2 H2(g)", "steps": [{"step": "Mo(C6H6)2(g) → Mo(C6H6)2*", "rev-vdW-DF2": [-0.92, 0.0, 3.7, 3.7, 3.6], "r²SCAN+rVV10": [-0.98, 0.0, 3.7, 3.7, 3.6], "optB88-vdW": [-0.99, 0.0, 3.7, 3.7, 3.6], "RPBE": [0.3, 0.3, -3.5, -2.7, -2.1]}, {"step": "Mo(C6H6)2* → Mo(cyclo[CCHCHCHCHCH])(C6H6)* + H*", "rev-vdW-DF2": [-1.82, 0.39, 9.9, 10.4, 10.7], "r²SCAN+rVV10": [-1.85, 0.45, 9.3, 9.9, 10.3], "optB88-vdW": [-1.84, 0.45, 9.4, 9.9, 10.3], "RPBE": [-1.15, 0.61, 7.6, 8.5, 9.1], "bonds_at_the_saddle": "C–H 1.61 Å", "log10_prefactor": 13.8}, {"step": "Mo(cyclo[CCHCHCHCHCH])(C6H6)* → Mo(C6H6)* + cyclo[CCHCHCHCHCH]*", "rev-vdW-DF2": [0.03, 0.77, 4.7, 6.1, 7.2], "r²SCAN+rVV10": [-0.02, 0.81, 4.3, 5.8, 6.9], "optB88-vdW": [0.16, 0.73, 5.2, 6.5, 7.5], "RPBE": [0.25, 0.69, 5.6, 6.9, 7.8], "bonds_at_the_saddle": "Mo–C 2.99 Å", "log10_prefactor": 13.0}, {"step": "Mo(C6H6)* → Mo(cyclo[CCHCHCHCHCH])* + H*", "rev-vdW-DF2": [0.5, 1.02, 2.9, 4.5, 5.7], "r²SCAN+rVV10": [0.57, 1.11, 2.0, 3.8, 5.0], "optB88-vdW": [0.53, 1.13, 1.7, 3.5, 4.9], "RPBE": [0.75, 1.29, 0.0, 2.2, 3.7], "bonds_at_the_saddle": "C–H 1.71 Å", "log10_prefactor": 13.5}, {"step": "Mo(cyclo[CCHCHCHCHCH])* → Mo* + cyclo[CCHCHCHCHCH]*", "note": "Its top is the highest of several saddles.", "rev-vdW-DF2": [1.34, 1.42, -1.6, 0.9, 2.7], "r²SCAN+rVV10": [1.48, 1.59, -3.4, -0.6, 1.4], "optB88-vdW": [1.34, 1.44, -1.7, 0.8, 2.6], "RPBE": [1.63, 1.81, -5.7, -2.5, -0.2], "bonds_at_the_saddle": "Mo–C 3.11 Å", "log10_prefactor": 13.4}, {"step": "cyclo[CCHCHCHCHCH]* → cyclo[CCCHCHCHCH]* + H*", "times": "2", "rev-vdW-DF2": [-0.2, 0.34, 10.5, 11.0, 11.4], "r²SCAN+rVV10": [-0.21, 0.36, 10.3, 10.8, 11.2], "optB88-vdW": [-0.32, 0.33, 10.7, 11.2, 11.5], "RPBE": [-0.47, 0.26, 11.4, 11.7, 12.0], "bonds_at_the_saddle": "C–H 1.66 Å", "log10_prefactor": 14.0}, {"step": "2 H* → H2*", "times": "2", "rev-vdW-DF2": [-0.14, 0.15, 11.0, 11.3, 11.5], "r²SCAN+rVV10": [-0.21, 0.1, 11.5, 11.7, 11.8], "optB88-vdW": [-0.1, 0.22, 10.3, 10.7, 11.0], "RPBE": [-0.2, 0.11, 11.4, 11.6, 11.8], "bonds_at_the_saddle": "H–H 1.38 Å", "log10_prefactor": 12.6}, {"step": "H2* → H2(g)", "times": "2", "rev-vdW-DF2": [0.61, 0.61, 8.6, 9.6, 10.3], "r²SCAN+rVV10": [0.69, 0.69, 7.7, 8.9, 9.7], "optB88-vdW": [0.55, 0.55, 9.3, 10.1, 10.7], "RPBE": [0.38, 0.38, 11.1, 11.6, 12.0], "log10_prefactor": 15.0}, {"step": "Mo* → Mo(s)", "reaction_energy_eV": {"rev-vdW-DF2": -1.89, "r²SCAN+rVV10": -2.04, "optB88-vdW": -1.8, "RPBE": -1.8}}, {"step": "1/2 Mo(s) + Si* → 1/2 MoSi2(s)", "times": "2", "reaction_energy_eV": {"rev-vdW-DF2": -0.36, "r²SCAN+rVV10": -0.43, "optB88-vdW": -0.25, "RPBE": -0.44}}]}, {"dose": "SiH3Cl", "sum": "2 cyclo[CCCHCHCHCH]* + 8/3 SiH3Cl(g) → 2 C6H6(g) + 2/3 SiCl4(g) + 2 H2(g) + 2 Si*", "steps": [{"step": "SiH3Cl(g) → SiH3Cl*", "times": "8/3", "rev-vdW-DF2": [-1.61, 0.0, 5.0, 5.0, 4.9], "r²SCAN+rVV10": [-1.63, 0.0, 5.0, 5.0, 4.9], "optB88-vdW": [-1.52, 0.0, 5.0, 5.0, 4.9], "RPBE": [-0.71, 0.0, 5.0, 5.0, 4.9]}, {"step": "SiH3Cl* → SiH2Cl* + H*, with no saddle by assumption", "times": "8/3", "note": "Many starts of SiH3Cl* fell apart as they relaxed on the learned potential PET-MAD, so the simulation lets it split and rejoin with no saddle, beside any path that has one. DFT didn't test that.", "reaction_energy_eV": {"rev-vdW-DF2": 0.14, "r²SCAN+rVV10": 0.14, "optB88-vdW": 0.14, "RPBE": 0.02}}, {"step": "SiH2Cl* → SiHCl* + H*", "times": "8/3", "rev-vdW-DF2": [-0.11, 0.24, 10.9, 11.3, 11.5], "r²SCAN+rVV10": [-0.18, 0.23, 10.9, 11.3, 11.6], "optB88-vdW": [-0.06, 0.27, 10.6, 11.0, 11.3], "RPBE": [-0.09, 0.32, 10.1, 10.6, 11.0], "bonds_at_the_saddle": "Si–H 2.83 Å", "log10_prefactor": 13.4}, {"step": "SiHCl* → SiCl* + H*", "times": "8/3", "note": "Its lowest proposed path had no saddle. Any further barrier is the height of a pose on that path over the lowest one.", "rev-vdW-DF2": [0.07, 0.07, 13.0, 13.1, 13.1], "r²SCAN+rVV10": [0.12, 0.12, 12.8, 13.0, 13.1], "optB88-vdW": [0.05, 0.05, 13.0, 13.1, 13.1], "RPBE": [0.07, 0.07, 13.0, 13.1, 13.1], "log10_prefactor": 13.7}, {"step": "cyclo[CCCHCHCHCH]* + H* → cyclo[CCHCHCHCHCH]*", "times": "2", "rev-vdW-DF2": [0.2, 0.54, 6.9, 7.9, 8.6], "r²SCAN+rVV10": [0.21, 0.57, 6.6, 7.6, 8.4], "optB88-vdW": [0.32, 0.64, 5.8, 7.0, 7.8], "RPBE": [0.47, 0.73, 4.8, 6.2, 7.1], "bonds_at_the_saddle": "C–H 1.66 Å", "log10_prefactor": 12.6}, {"step": "cyclo[CCHCHCHCHCH]* + H* → C6H6*", "times": "2", "rev-vdW-DF2": [-0.12, 0.6, 5.9, 7.1, 7.9], "r²SCAN+rVV10": [-0.13, 0.68, 5.1, 6.4, 7.3], "optB88-vdW": [-0.31, 0.61, 5.8, 7.0, 7.8], "RPBE": [-0.61, 0.61, 5.8, 7.0, 7.8], "bonds_at_the_saddle": "C–H 1.78 Å", "log10_prefactor": 12.4}, {"step": "C6H6* → C6H6(g)", "times": "2", "rev-vdW-DF2": [0.77, 0.77, 7.8, 9.1, 9.9], "r²SCAN+rVV10": [0.81, 0.81, 7.4, 8.7, 9.6], "optB88-vdW": [0.82, 0.82, 7.3, 8.6, 9.6], "RPBE": [-0.3, 0.0, 13.0, 13.1, 13.1], "log10_prefactor": 15.9}, {"step": "SiCl* → Cl* + Si*", "times": "2", "rev-vdW-DF2": [-0.42, 0.04, 11.9, 12.0, 12.0], "r²SCAN+rVV10": [-0.35, 0.18, 10.4, 10.7, 11.0], "optB88-vdW": [-0.45, 0.02, 12.1, 12.1, 12.2], "RPBE": [-0.19, 0.29, 9.3, 9.8, 10.2], "bonds_at_the_saddle": "Si–Cl 2.66 Å", "log10_prefactor": 12.3}, {"step": "SiCl* + Cl* → SiCl2*", "times": "2/3", "rev-vdW-DF2": [0.3, 0.42, 7.6, 8.4, 9.0], "r²SCAN+rVV10": [0.27, 0.44, 7.5, 8.3, 8.9], "optB88-vdW": [0.32, 0.44, 7.5, 8.3, 8.8], "RPBE": [0.35, 0.5, 6.8, 7.7, 8.4], "bonds_at_the_saddle": "Cl–Si 2.73 Å", "log10_prefactor": 12.2}, {"step": "SiCl2* + Cl* → SiCl3*", "times": "2/3", "rev-vdW-DF2": [0.19, 0.24, 10.2, 10.6, 10.9], "r²SCAN+rVV10": [0.36, 0.37, 8.8, 9.5, 10.0], "optB88-vdW": [0.2, 0.2, 10.5, 10.9, 11.2], "RPBE": [0.32, 0.32, 9.3, 10.0, 10.4], "bonds_at_the_saddle": "Si–Cl 2.83 Å", "log10_prefactor": 12.7}, {"step": "SiCl3* + Cl* → SiCl4*", "times": "2/3", "rev-vdW-DF2": [0.46, 0.75, 4.3, 5.7, 6.7], "r²SCAN+rVV10": [0.47, 0.72, 4.6, 5.9, 6.9], "optB88-vdW": [0.45, 0.73, 4.5, 5.9, 6.9], "RPBE": [0.51, 0.75, 4.3, 5.7, 6.7], "bonds_at_the_saddle": "Si–Cl 4.05 Å", "log10_prefactor": 12.3}, {"step": "SiCl4* → SiCl4(g)", "times": "2/3", "rev-vdW-DF2": [1.82, 1.82, -3.1, 0.2, 2.4], "r²SCAN+rVV10": [1.62, 1.62, -0.9, 1.9, 3.9], "optB88-vdW": [1.85, 1.85, -3.3, -0.1, 2.2], "RPBE": [0.37, 0.37, 12.5, 13.0, 13.1], "log10_prefactor": 16.2}, {"step": "2 H* → H2*", "times": "2", "values": "as above"}, {"step": "H2* → H2(g)", "times": "2", "values": "as above"}]}]}, "competing_reactions": {"fastest_steps_of_each_reactant_and_ligand": {"Mo(C6H6)2*": [{"step": "Mo(C6H6)2* → Mo(cyclo[CCHCHCHCHCH])(C6H6)* + H*", "values": "as above"}, {"step": "Mo(C6H6)2* → Mo(C6H6)2(g)", "rev-vdW-DF2": [0.92, 0.92, 7.2, 8.7, 9.7], "r²SCAN+rVV10": [0.98, 0.98, 6.6, 8.2, 9.3], "optB88-vdW": [0.99, 0.99, 6.4, 8.1, 9.2], "RPBE": [-0.3, 0.0, 13.0, 13.1, 13.1], "log10_prefactor": 16.8}, {"step": "Mo(C6H6)2* → Mo(C6H6)* + C6H6*", "note": "Its top is the highest of several saddles.", "rev-vdW-DF2": [-1.92, 1.25, 0.1, 2.2, 3.8], "r²SCAN+rVV10": [-2.0, 1.39, -1.3, 1.1, 2.7], "optB88-vdW": [-1.98, 1.3, -0.5, 1.8, 3.4], "RPBE": [-1.5, 1.9, -6.8, -3.5, -1.1], "bonds_at_the_saddle": "Mo–C 2.33 Å", "log10_prefactor": 13.3}], "SiH3Cl*": [{"step": "SiH3Cl* → SiH2Cl* + H*, with no saddle by assumption", "values": "as above"}, {"step": "SiH3Cl* → SiH2Cl* + H*", "rev-vdW-DF2": [0.14, 0.18, 11.9, 12.1, 12.2], "r²SCAN+rVV10": [0.14, 0.14, 12.5, 12.7, 12.8], "optB88-vdW": [0.14, 0.23, 11.3, 11.6, 11.8], "RPBE": [0.02, 0.11, 12.5, 12.6, 12.7], "bonds_at_the_saddle": "Si–H 2.37 Å", "log10_prefactor": 13.6}, {"step": "SiH3Cl* → SiH3* + Cl*", "rev-vdW-DF2": [-0.11, 0.12, 11.6, 11.8, 11.9], "r²SCAN+rVV10": [-0.1, 0.13, 11.4, 11.6, 11.8], "optB88-vdW": [-0.15, 0.12, 11.6, 11.8, 11.9], "RPBE": [-0.18, 0.13, 11.4, 11.6, 11.8], "bonds_at_the_saddle": "Si–Cl 2.78 Å", "log10_prefactor": 12.8}, {"step": "SiH3Cl* → SiH3Cl(g)", "rev-vdW-DF2": [1.61, 1.61, -0.3, 2.6, 4.6], "r²SCAN+rVV10": [1.63, 1.63, -0.6, 2.4, 4.4], "optB88-vdW": [1.52, 1.52, 0.6, 3.3, 5.2], "RPBE": [0.71, 0.71, 9.3, 10.5, 11.3], "log10_prefactor": 16.7}], "C6H6*": [{"step": "C6H6* → C6H6(g)", "values": "as above"}, {"step": "C6H6* → cyclo[CCHCHCHCHCH]* + H*", "rev-vdW-DF2": [0.12, 0.72, 6.0, 7.0, 7.6], "r²SCAN+rVV10": [0.13, 0.8, 5.1, 6.2, 7.0], "optB88-vdW": [0.31, 0.92, 3.9, 5.2, 6.2], "RPBE": [0.61, 1.22, 0.7, 2.6, 3.9], "bonds_at_the_saddle": "C–H 1.78 Å", "log10_prefactor": 13.3}]}, "the_precursor_alone": {"about": "One dose and purge of the precursor on the clean face at 400 °C, in rev-vdW-DF2's simulation.", "gases_given_off_less_taken_up_per_nm2": {"H2(g)": 4.9, "Mo(C6H6)2(g)": -1.9}, "left_on_each_nm2": {"CCHCHCCHC*": 2.1, "cyclo[CCCHCHCHCH]*": 1.7, "Si*": 0.87}, "one_of_its_routes": "3/7 MoSi2(s) + Mo(C6H6)2(g) → 2/7 Mo5Si3(s) + 2 cyclo[CCCHCHCHCH]* + 2 H2(g)", "steps": [{"step": "Mo(C6H6)2(g) → Mo(C6H6)2*", "values": "as above"}, {"step": "Mo(C6H6)2* → Mo(cyclo[CCHCHCHCHCH])(C6H6)* + H*", "values": "as above"}, {"step": "Mo(cyclo[CCHCHCHCHCH])(C6H6)* → Mo(C6H6)* + cyclo[CCHCHCHCHCH]*", "values": "as above"}, {"step": "Mo(C6H6)* → Mo(cyclo[CCHCHCHCHCH])* + H*", "values": "as above"}, {"step": "Mo(cyclo[CCHCHCHCHCH])* → Mo* + cyclo[CCHCHCHCHCH]*", "values": "as above"}, {"step": "cyclo[CCHCHCHCHCH]* → cyclo[CCCHCHCHCH]* + H*", "times": "2", "values": "as above"}, {"step": "2 H* → H2*", "times": "2", "values": "as above"}, {"step": "H2* → H2(g)", "times": "2", "values": "as above"}, {"step": "Mo* → Mo(s)", "values": "as above"}, {"step": "5/7 MoSi2(s) → 1/7 Mo5Si3(s) + Si*", "times": "3/5", "reaction_energy_eV": {"rev-vdW-DF2": 0.23, "r²SCAN+rVV10": 0.28, "optB88-vdW": 0.11, "RPBE": 0.3}}, {"step": "5/3 Mo(s) + Si* → 1/3 Mo5Si3(s)", "times": "3/5", "reaction_energy_eV": {"rev-vdW-DF2": -0.68, "r²SCAN+rVV10": -0.79, "optB88-vdW": -0.56, "RPBE": -0.77}}]}, "by_thermodynamics": {"about": "Each reactant's most favourable overall reaction by itself or with the film, whatever its rate, among the calculated solids and this network's gases, by rev-vdW-DF2's free energy at 300 °C.", "Mo(C6H6)2": {"reaction": "8/3 MoSi2(s) + Mo(C6H6)2(g) → 11/3 MoC(s) + 16/3 SiC(s) + 3 CH4(g)", "electronic energy, and free energy at 200, 300 and 400 °C with each gas at 1 bar, in eV": {"rev-vdW-DF2": [-5.93, -7.23, -7.42, -7.61], "r²SCAN+rVV10": [-6.38, -7.68, -7.87, -8.06], "optB88-vdW": [-6.71, -8.01, -8.2, -8.39], "RPBE": [-3.21, -4.51, -4.71, -4.9]}, "agreement": "The functionals agree on the sign at 300 °C, where they differ by up to 3.49 eV, or 50% of its mean size."}, "SiH3Cl": {"reaction": "SiH3Cl(g) → 3/4 Si(s) + 1/4 SiCl4(g) + 3/2 H2(g)", "electronic energy, and free energy at 200, 300 and 400 °C with each gas at 1 bar, in eV": {"rev-vdW-DF2": [-0.21, -0.53, -0.59, -0.65], "r²SCAN+rVV10": [-0.18, -0.5, -0.56, -0.62], "optB88-vdW": [-0.17, -0.5, -0.56, -0.62], "RPBE": [-0.01, -0.33, -0.39, -0.45]}, "agreement": "The functionals agree on the sign at 300 °C, where they differ by up to 0.20 eV, or 38% of its mean size."}}, "decomposition_in_the_gas": {"method": "Single points in Gaussian bases in our DFT code, on PBE0-D3(BJ) structures, for the single steps that a search with the learned potential OrbMol-v2 found likeliest. Saddles have transition-state theory's rates, and bonds that break without one a ceiling, from rejoining at every collision. The rates are for 10 Pa of the vapour in 100 Pa of N2, and are forward ones alone, so less is lost where the products rejoin. Surfaces, chains and routes of several steps aren't counted, and can be far faster. Against 5 measured rates of silanes' and aluminium alkyls' eliminations at high pressure, the rates were off by a mean factor of 18.1 in ωB97M-V, 19.8 in PBE0-D3(BJ) and 86.0 in r²SCAN-D4. As free-energy barriers, in ωB97M-V, 8 differences between them of over 0.2 eV (0.68 on average) were 29% off, and 100% had the right sign. So ωB97M-V missed our pass mark (tenfold, with differences under 50% off and 85% right in sign). No transition metal's rate was checked, nor the slowing at low pressure. These rates aren't in the simulation.", "Mo(C6H6)2": {"fastest_at_400_°C": "Mo(C6H6)2 → Mo(C6H6) + C6H6", "doubts": ["Some of these results are doubtful; see the notes after them."], "log10 of a ceiling on the calculated channels' forward rate per second at 200, 300 and 400 °C": {"ωB97M-V": [-17.1, -10.8, -6.5], "PBE0-D3(BJ)": [-18.5, -12.0, -7.5], "r²SCAN-D4": [-19.0, -12.4, -7.8], "ωB97M(2)": [-22.4, -15.2, -10.2], "CCSD(T)": [-21.3, -14.3, -9.4]}, "notes_on_the_results": {"doubts": ["ωB97M-V's energy of Mo(C6H6)2 → Mo(C6H6) + C6H6 is 38 kJ/mol below CCSD(T)'s 370 (both electronic), so the main value is unsure."]}}, "SiH3Cl": {"fastest_at_400_°C": "SiH3Cl → SiHCl + H2", "log10 of the calculated channels' forward rate per second at 200, 300 and 400 °C": {"ωB97M-V": [-16.1, -11.2, -7.7], "PBE0-D3(BJ)": [-14.9, -10.2, -6.9], "r²SCAN-D4": [-14.4, -9.8, -6.6], "ωB97M(2)": [-17.2, -12.1, -8.5], "CCSD(T)": [-16.5, -11.5, -8.0]}}}}, "simulated_growth": {"about": "Simulated every 25 °C. Growth is the metal's atoms a nm² in the last cycle, and counts from 0.15. It's unlimited, as in chemical vapour deposition, if it's over 30 or if a dose of the precursor by itself still deposits over a quarter as much after 200 to 1,900 s of it, on the shared steps, which lack any traps or routes that this cycle's add. That deposit may then still be changing, by tenfold or more. What one reactant deposits otherwise is named at about that share, and etching is a net loss of the metal. Such rates assume an endless supply of gas. Self-limited growth needn't be saturated, since the cycle may clear the residues that stop a reactant by itself. A window is where growth is self-limited, the metal's share of the deposit is within 9 at.% of the film's, the precursor doesn't go on depositing with its residues, and no foreign solid is named. One is named only if it's favoured at the end of every dose (in unlimited growth, of the precursor's), among the elements and the incomplete set of compounds, nearly all binary, that were calculated. The face also has to hold over one atom a nm² of each of its foreign elements, even if only in whole ligands, so a solid may be favoured within a window too. Of several, the one that gains most for each of its atoms is named, though another may be more stable. All four functionals put every checked deposition from a halide, a carbonyl or RuO4 too far uphill, by about half of its enthalpy's mean size, so a lack of growth, or etching, may be false even where they agree.", "doubt": "The precursor's carbon has no sink in the model's main runs, so any that stays shuts the face, and limits the growth by assumption. A lack of deposition by the precursor alone, or a window's upper end, is therefore no sign that it's stable. In the other limit, if its carbon can also become graphite with no barrier, which may be too easy, the precursor alone first goes on depositing at 475 °C in rev-vdW-DF2. Only bare C atoms and chains become graphite, so any other fragments can jam the face, and delay that by over 100 K. ", "rev-vdW-DF2": {"outcomes": {"50 to 100 °C": "no growth of MoSi2", "125 to 650 °C": "no growth of MoSi2, with solid SiC favoured"}, "°C": [100, 150, 200, 250, 300, 350, 400], "Mo in a cycle": [0, 0.007, 0, 0, 0, 0, 0], "Si in a cycle": [0, 0.014, 0, 0, 0, 0, 0], "Mo from the precursor alone, with no sink for its carbon": [0, 0.0055, 0, 0, 0, 0, 0], "Mo from the precursor alone, if its residues can form solids, and its carbon graphite, with no barrier": [0, 0.0055, 0, 0, 0, 0, 0], "still_changing_in_the_last_cycle": "150 °C", "C left in broken ligands by its first dose": [18, 20, 20, 22, 23, 23, 23], "at_400_°C_where_the_cycles_give_no_growth": {"left_on_each_nm2": {"Si*": 16, "CCHCHCCHC*": 3.8}, "most_limiting_step": "The face is still slowly filling with C, of which the doses remove less than they bring."}}, "r²SCAN+rVV10": {"outcomes": {"50 to 125 °C": "no growth of MoSi2", "150 to 650 °C": "no growth of MoSi2, with solid SiC favoured"}, "°C": [100, 150, 200, 250, 300, 350, 400], "Mo in a cycle": [0, 0, 0.0069, 0, 0, 0, 0], "Si in a cycle": [0, 0, 0.014, 0, 0, 0, 0], "Mo from the precursor alone, with no sink for its carbon": [0, 0, 0, 0.011, 0, 0, 0], "Mo from the precursor alone, if its residues can form solids, and its carbon graphite, with no barrier": [0, 0, 0, 0.011, 0, 0, 0], "still_changing_in_the_last_cycle": "225 °C", "C left in broken ligands by its first dose": [13, 18, 20, 20, 21, 23, 23], "at_400_°C_where_the_cycles_give_no_growth": {"left_on_each_nm2": {"Si*": 16, "CCHCHCCHC*": 3.8}, "most_limiting_step": "The face is still slowly filling with C, of which the doses remove less than they bring."}}, "optB88-vdW": {"outcomes": {"50 to 100 °C": "no growth of MoSi2", "125 to 650 °C": "no growth of MoSi2, with solid SiC favoured"}, "°C": [100, 150, 200, 250, 300, 350, 400], "Mo in a cycle": [0, 0.0066, 0, 0, 0, 0, 0], "Si in a cycle": [0, 0.013, 0, 0, 0, 0, 0], "Mo from the precursor alone, with no sink for its carbon": [0, 0, 0.0072, 0, 0, 0, 0], "Mo from the precursor alone, if its residues can form solids, and its carbon graphite, with no barrier": [0, 0, 0.0072, 0, 0, 0, 0], "still_changing_in_the_last_cycle": "175 °C", "C left in broken ligands by its first dose": [13, 20, 20, 21, 23, 23, 23], "at_400_°C_where_the_cycles_give_no_growth": {"left_on_each_nm2": {"Si*": 16, "CCHCHCCHC*": 3.8}, "most_limiting_step": "The face is still slowly filling with C, of which the doses remove less than they bring."}}, "RPBE": {"outcomes": {"50 to 625 °C": "no growth of MoSi2", "650 °C": "no growth of MoSi2, with solid SiC favoured"}, "°C": [100, 150, 200, 250, 300, 350, 400], "Mo in a cycle": [0, 0, 0, 0, 0, 0, 0], "Si in a cycle": [0, 0, 0, 0, 0, 0, 0], "Mo from the precursor alone, with no sink for its carbon": [0, 0, 0, 0, 0, 0, 0], "Mo from the precursor alone, if its residues can form solids, and its carbon graphite, with no barrier": [0, 0, 0, 0, 0, 0, 0], "C left in broken ligands by its first dose": [0, 0, 0, 0, 0, 0, 0], "at_400_°C_where_the_cycles_give_no_growth": {"left_on_each_nm2": {"Si*": 14}, "most_limiting_step": "Mo(C6H6)2* → Mo(cyclo[CCHCHCHCHCH])(C6H6)* + H*, in the dose and purge of Mo(C6H6)2. Its barrier on the bare face is 0.61 eV. Made ten times faster both ways, it raises the growth a few cycles later from 2e-05 to 0.0002, the most of 26 tried that pile up no residue. Over the last 20 of 200 more cycles the mean growth is 0.00016 with that haste, and 1.9e-05 without."}}, "rev-vdW-DF2, if every adsorbate crowds every other": {"50 to 175 °C": "no growth of MoSi2", "200 to 375 °C": "no growth of MoSi2, with solid SiC favoured", "400 to 650 °C": "no growth of MoSi2, with solid C favoured"}, "rev-vdW-DF2, if a metal atom can join or leave the film with one halogen, as at a kink": {"50 to 100 °C": "no growth of MoSi2", "125 to 650 °C": "no growth of MoSi2, with solid SiC favoured"}}, "one_simulated_cycle": {"about": "Cycle 100 of rev-vdW-DF2's simulation at 400 °C, on each nm². Only the largest amounts are given.", "doses": [{"dose": "Mo(C6H6)2", "gases_given_off_less_taken_up": {}, "left_after_its_purge": {"Si*": 16, "CCHCHCCHC*": 3.8}, "change_in_solids": {}}, {"dose": "SiH3Cl", "gases_given_off_less_taken_up": {}, "left_after_its_purge": {"Si*": 16, "CCHCHCCHC*": 3.8}, "change_in_solids": {}}]}, "simulated_window_up_to_400_°C": {"rev-vdW-DF2": "none", "r²SCAN+rVV10": "none", "optB88-vdW": "none", "RPBE": "none", "agreement": "No functional has one.", "rev-vdW-DF2, if every adsorbate crowds every other": "none", "rev-vdW-DF2, if a metal atom can join or leave the film with one halogen, as at a kink": "none"}}